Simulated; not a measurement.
{"formula": "Ti2MoMn3", "space_group": "P4/mmm", "property": "electric field gradients and quadrupole couplings", "method": {"name": "r²SCAN", "program": "dft", "known_error": "In our tests on 74 crystals, none a known magnet or with a U, 83 quadrupole couplings lay typically 10% from the measured ones, but small ones can be far off, and in four salts with nearly degenerate d orbitals Fe's Mössbauer splittings were mostly 1.6 to 3 times too large."}, "notes": ["The gradients are for atoms at rest. Vzz is the tensor's principal value of largest size. A coupling is the size of eQVzz/h, for the isotope's tabulated quadrupole moment Q (Stone, IAEA, INDC(NDS)-0833, 2021). A site's number counts its element's sites in the structure's order.", "The gradients are those of the magnetic state, whose order, uneven filling of the orbitals or slight distortion can give a site a gradient or an asymmetry that the structure's symmetry forbids. Where it makes a site's atoms differ, the largest is given. An NQR line leaves out the hyperfine field of that order, which would split it.", "The remaining notes are on the crystal's structure and ground state.", "r²SCAN can give a metal moments that are too large, or that the real one lacks, and can choose the wrong order."], "caution": "Some of these results are doubtful; see the notes after them.", "structure": {"cell": {"a": 2.97, "c": 8.939}, "sites": [["Ti", "2g", 0, 0, 0.3333], ["Mo", "1a", 0, 0, 0], ["Mn", "1d", 0.5, 0.5, 0.5], ["Mn", "2h", 0.5, 0.5, 0.1618]], "relaxed_in": "r²SCAN", "starting_structure": "a calculated one from the Alexandria database"}, "values": {"sites": {"Ti": {"Vzz_1e21_V_per_m2": -0.05, "asymmetry": 0.0, "isotope": "49Ti", "quadrupole_coupling_size_MHz": 0.288, "highest_NQR_line_MHz": 0.062}, "Mo": {"Vzz_1e21_V_per_m2": 0.53, "asymmetry": 0.0, "isotope": "95Mo", "quadrupole_coupling_size_MHz": 0.284, "highest_NQR_line_MHz": 0.085}, "Mn1": {"Vzz_1e21_V_per_m2": 1.27, "asymmetry": 0.0, "Vzz_axis": "along c", "isotope": "55Mn", "quadrupole_coupling_size_MHz": 10.1, "highest_NQR_line_MHz": 3.03}, "Mn2": {"Vzz_1e21_V_per_m2": -0.69, "asymmetry": 0.0, "Vzz_axis": "along c", "isotope": "55Mn", "quadrupole_coupling_size_MHz": 5.47, "highest_NQR_line_MHz": 1.64}}}, "ground_state": {"method": "r²SCAN", "program": "dft", "energy_above_hull_meV_per_atom": 93, "magnetic_order": "ferromagnetic"}, "notes_on_the_results": {"notes": ["By Löwdin's projections, Mn1's d orbitals hold 5.98 electrons, and dxy + dx²−y² − (dxz + dyz)/2 − dz² is +0.02, with z along the axis of Vzz; Mn2's d orbitals hold 5.97 electrons, and dxy + dx²−y² − (dxz + dyz)/2 − dz² is −0.02, with z along the axis of Vzz. These counts move charge from anions to cations, so they compare only between sites with like neighbours, and to about 0.03 electron. A positive imbalance makes Vzz more positive, but uneven p orbitals, which aren't counted, often outweigh it.", "At Ti and Mo, a coarser mesh of k-points may change the gradient by up to a quarter, or by 0.04 × 10²¹ V/m² where it is small."]}, "run_times": {"this_property": ["r²SCAN single point with electric field gradients, 2 runs (6 atoms, spin-polarised): 49 s (2,250 k-points) and 99 s (4,800 k-points) on 16 vCPUs (AMD EPYC).", "r²SCAN single point (6 atoms, 1,152 k-points, spin-polarised): 97 s on 4 vCPUs (AMD EPYC).", "Together these used 46 vCPU-minutes."]}}